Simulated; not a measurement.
{"formula": "LaAgOTe", "space_group": "P4/nmm", "property": "self-trapping of a carrier as a small polaron", "of": {"carrier": "hole"}, "method": {"name": "r²SCAN supercell at one k-point, searched from several distortions in PBEsol, with the carrier's self-interaction avoided by taking its energy from an orbital of the distorted, neutral cell and its forces from a run with a twentieth of it", "program": "VASP 6.6.1, with our DFT code for the permittivities", "known_error": "In 34 cases in oxides and halides, of which only three were free holes, it agreed with measurement on whether a carrier traps itself."}, "notes": ["A starting distortion around a single atom was calculated for Te, Ag and O, and for no other element.", "The values leave out spin–orbit coupling.", "The remaining notes are on the crystal's structure and ground state.", "r²SCAN puts Cu's and Ag's filled d levels too high, so such a compound's gap is typically 0.6 to 1.1 eV too narrow, and can close.", "With spin–orbit coupling a gap in r²SCAN is usually too narrow, so it needn't be nearer the real one than the gap without."], "structure": {"origin_choice": 2, "cell": {"a": 4.236, "c": 9.983}, "sites": [["Ag", "2a", 0.75, 0.25, 0], ["La", "2c", 0.25, 0.25, 0.3838], ["O", "2b", 0.75, 0.25, 0.5], ["Te", "2c", 0.25, 0.25, 0.802]], "relaxed_in": "r²SCAN", "starting_structure": "a calculated one, made by putting other elements into a structure from the Materials Project or the Crystallography Open Database and relaxing it with the learned potential PET-OMat"}, "values": {"trapping_energy_eV": 0.0}, "ground_state": {"method": "r²SCAN", "program": "our DFT code", "energy_above_hull_meV_per_atom": 0, "magnetic_order": "none"}, "notes_on_the_results": {"notes": ["The supercell has 48 atoms, and its images lie 9.5 Å apart. In that cell, at one mean-value k-point, away from Γ, VASP relaxed five starting distortions with PBEsol, in which none bound the hole, and then the likeliest of them with r²SCAN. In r²SCAN, at that k-point, the undistorted cell's highest filled orbital is 63% on Te, 24% on Ag, 7% on La and 6% on O, counting only what lies within spheres about the atoms.", "No self-trapped hole was found. From the likeliest starting structure it spread too far to count as localised in both functionals, even when the forces that it exerts on the atoms were artificially increased. So the trapping energy is given as 0. A large polaron, wider than the cell, isn't ruled out."]}, "run_times": {"this_property": ["Our DFT code, r²SCAN single point (8 atoms, 64 k-points): 4 s on 4 vCPUs (AMD EPYC).", "Our DFT code, r²SCAN DFPT Γ-point phonons, permittivity and Born charges with their ground state (8 atoms, 100 k-points, further k-points of its own for the field's response): 32 s on 16 vCPUs (AMD EPYC)."]}}